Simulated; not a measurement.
{"formula": "Hf2PdGa", "space_group": "Amm2", "property": "plasma frequency and Fermi velocity", "method": {"name": "r²SCAN", "program": "The DFT code and BoltzTraP2 26.3.1", "known_error": "In our tests on 28 metals, its plasma frequencies missed the measured ones by 13% in the median and were mostly too high, most of all in the magnets Fe and FeSn, at 1.7 and 2.6 times the measured."}, "notes": ["BoltzTraP2 interpolated the bands from 478 irreducible k-points. The sums over the Fermi surface are at 300 K, without spin–orbit coupling. The plasma frequency is Drude's, unscreened. All electrons are taken to have one mean free path λ, which isn't calculated. Correlations that make electrons heavier are left out."], "values": {"plasma_frequency_eV": 3.85, "rms_fermi_velocity_1e5_m_per_s": 3.6, "resistivity_times_mean_free_path_1e-16_ohm_m2": 12.8, "lowest_plasma_frequency_eV": 2.91, "highest_plasma_frequency_eV": 4.47, "resistivity_times_mean_free_path_along_best_axis_1e-16_ohm_m2": 10.5, "resistivity_times_mean_free_path_along_worst_axis_1e-16_ohm_m2": 21.9}, "structure": {"cell": {"a": 4.204, "b": 3.351, "c": 10.478}, "sites": [["Hf", "2a", 0, 0, 0], ["Hf", "2b", 0.5, 0, 0.3086], ["Pd", "2a", 0, 0, 0.7292], ["Ga", "2b", 0.5, 0, 0.5757]], "relaxed_in": "r²SCAN", "starting_structure": "a calculated one from the Alexandria database"}, "ground_state": {"method": "r²SCAN", "program": "dft", "energy_above_hull_meV_per_atom": 54, "magnetic_order": "none"}, "notes_on_the_results": {"notes": ["The plasma frequency is 4.47 eV along b, 4.00 along a and 2.91 along c, with a root mean square of 3.85. On their own k-mesh, these sums have 0.81 states per eV and atom at the Fermi level.", "The resistivity times λ is 10.5 × 10⁻¹⁶ Ω m² along b, 10.7 along a and 21.9 along c, with a harmonic mean of 12.8."]}, "run_times": {"this_property": ["r²SCAN single point with band energies, 3 runs (4 atoms, 576 k-points): from 23 s (bands at 192 k-points) to 31 s (bands at 478 k-points) on 4 vCPUs (AMD EPYC), summing to 84 s.", "BoltzTraP2, band interpolation and Boltzmann transport, 2 runs (4 atoms, 4 bands): 4 s (192 irreducible k-points) and 5 s (478 irreducible k-points) on 4 vCPUs (AMD EPYC).", "Together these used 6.2 vCPU-minutes."]}}